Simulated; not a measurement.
{"material": "amorphous Al₅₄Ca₃₀Si₁₆ oxynitride with 38% N", "nominal_atomic_percent": {"Al": 24.53, "Ca": 13.63, "N": 20.74, "O": 33.84, "Si": 7.27}, "how_its_cells_were_made": "The learned potential PET-MAD-S 1.6 cooled 6 melts of about 99 atoms (starting temperature 3500 to 3900 K) at 77 to 85 K/ps, with its pressure corrected to DFT's, to 45% of their starting temperature, and then to 300 K in a few ps. VASP, in r²SCAN+rVV10 without spin, then relaxed each glass's atoms and volume at 0 K. Springs kept the hot anions from pairing. So fast a quench leaves more disorder than a real glass has, and the composition may really crystallise or unmix.", "cell": "Number 3 of 6. One cell's values scatter about the glass's.", "atoms_in_the_cell": {"Al": 24, "Ca": 13, "N": 20, "O": 33, "Si": 7}, "structure": {"method": "A learned potential's quench, last relaxed in r²SCAN+rVV10 by our DFT code.", "cubic_cell_side_angstrom": 10.617, "positions_angstrom": {"Al": [[4.86, 7.33, 2.45], [9.62, 1.76, 1.81], [7.8, 5.79, 5.94], [2.59, 6.69, 9.61], [2.46, 6.4, 3.97], [0.28, 2.17, 4.14], [3.11, 9.84, 0.08], [7.4, 3.28, 7.08], [9.19, 4.64, 0.5], [3.44, 9.72, 6.56], [10.11, 6.93, 5.45], [8.55, 7.5, 10.27], [5.39, 3.13, 5.15], [1.01, 0.14, 1.93], [3.26, 9.45, 3.2], [6.46, 0.49, 6.66], [10.3, 6.08, 8.46], [9.33, 0.78, 6.65], [4.91, 6.0, 5.49], [0.8, 9.64, 4.83], [5.24, 0.16, 8.74], [8.74, 9.73, 1.54], [8.22, 3.59, 3.81], [1.99, 7.34, 6.73]], "Ca": [[0.28, 3.7, 6.79], [8.57, 1.06, 9.73], [4.37, 3.9, 8.15], [1.09, 3.22, 10.55], [3.04, 2.39, 2.8], [5.12, 7.8, 8.17], [6.09, 0.61, 2.51], [8.46, 8.7, 7.5], [0.87, 7.54, 1.53], [8.06, 6.71, 2.59], [6.5, 8.54, 4.85], [0.86, 9.37, 8.64], [6.04, 5.28, 10.34]], "N": [[7.88, 10.54, 5.73], [7.18, 10.3, 0.75], [7.31, 4.11, 5.37], [4.64, 5.51, 1.64], [4.8, 9.54, 10.0], [2.64, 10.15, 4.84], [10.05, 0.17, 0.92], [10.12, 3.85, 4.2], [2.57, 0.68, 7.06], [5.2, 9.84, 6.94], [7.42, 4.52, 2.36], [2.15, 4.85, 2.93], [3.22, 6.77, 5.55], [2.87, 10.51, 1.75], [0.75, 1.93, 2.42], [5.7, 6.32, 3.82], [8.33, 1.7, 3.28], [9.52, 5.79, 6.83], [10.26, 0.57, 4.99], [0.49, 8.31, 6.1]], "O": [[6.06, 7.77, 1.16], [8.09, 5.91, 0.05], [6.91, 0.55, 8.39], [4.16, 6.05, 9.14], [2.88, 8.52, 7.7], [9.8, 7.67, 9.08], [9.19, 8.07, 1.17], [0.74, 9.33, 3.07], [6.64, 4.04, 8.47], [1.75, 2.39, 5.12], [6.11, 2.16, 6.46], [2.17, 8.3, 10.35], [9.26, 2.89, 0.52], [2.1, 5.75, 0.4], [6.31, 6.74, 6.5], [5.19, 3.43, 3.39], [3.03, 7.64, 2.79], [5.04, 9.16, 3.23], [4.2, 1.69, 4.82], [8.29, 9.64, 3.29], [3.15, 3.39, 0.82], [4.52, 4.37, 6.01], [7.13, 8.26, 9.5], [10.27, 4.79, 9.64], [9.68, 10.48, 8.06], [2.13, 0.41, 9.68], [8.45, 7.11, 4.83], [9.01, 2.43, 7.21], [0.56, 6.38, 4.05], [1.96, 2.9, 8.48], [4.29, 1.65, 8.88], [10.22, 5.33, 1.84], [1.46, 6.36, 8.19]], "Si": [[3.08, 4.9, 1.42], [2.8, 1.18, 5.47], [8.67, 0.31, 4.25], [0.42, 4.88, 3.21], [2.69, 1.45, 8.54], [6.24, 9.06, 0.14], [5.81, 4.86, 2.8]]}}, "density": {"method": "The volume that VASP's r²SCAN+rVV10 gave after the learned potential's quench.", "known_error": "It was 4% from the measured density (root mean square) in 45 oxide glasses and dense films.", "g_per_cm3": 3.02}, "thermal_conductivity": {"method": "Calculated by the harmonic theory of Allen and Feldman, in r²SCAN+rVV10 without spin, by our plane-wave PAW DFT code. That relaxed the cell's atoms again at its volume, to 0.003 eV/Å, and found its force constants by perturbation theory, at 500 eV and Γ. They were interpolated to 4×4×4 wavevectors, with the long-ranged forces of the Born charges. A mode's diffusivity sums its couplings to the others by the heat flux, and we gave that sum's delta function a Gaussian's standard deviation of 1.4 meV, which is four spacings of the lower half of the modes. The modes have Bose–Einstein statistics, and the structure is frozen at every temperature. Anharmonicity, the long free paths of sound waves, any electrons' heat and a film's interfaces are left out.", "known_error": "It usually reads low, and it failed its check on films. For about 55 bulk oxide glasses at room temperature, it gave a median 0.8 of the measured value, and 0.65 to 1.1 for eight in ten. About a quarter of those were measured as diffusivities, which we multiplied by our own heat capacities. For 19 oxide and nitride films the median was 0.8 too, but that range was 0.5 to 1.6, and it predicted the changes between one laboratory's films no better than assuming none. In–Zn and In–Ga–Zn oxides read 0.45 to 0.75, and no oxide of Hf or Zr could be checked. Other temperatures are nearly unchecked, and the cold values can be much lower still, as Si₃N₄'s was at 100 K.", "at_300_k_w_per_m_k": 1.08, "along_x_y_and_z_at_300_k_w_per_m_k": [1.18, 1.01, 1.06], "by_temperature_w_per_m_k": {"100 K": 0.487, "150 K": 0.716, "200 K": 0.881, "250 K": 0.998, "300 K": 1.08, "400 K": 1.19, "500 K": 1.26, "600 K": 1.29}}, "dielectric_response": {"method": "Perturbation theory in r²SCAN+rVV10 by our DFT code, on a shifted 2×2×2 mesh, with the ions' part from the harmonic modes at Γ. One soft mode can dominate that part in a cell.", "known_error": "These weren't themselves checked against measurements. In 356 oxide cells both constants were a median 2% above those of a method in VASP, whose static constant erred by about 25% against measured oxides. That one was 1.6 to 1.8 times too high for five of nine films with much La or Zr, and only 0.4 to 0.6 of the four highest measured constants, those of Nb₂O₅, SrTa₂O₆, LaLuO₃ and a bismuth borate.", "electronic_dielectric_constant": 3.39, "static_dielectric_constant": 11.6, "mean_born_charges_e": {"Al": 2.53, "Ca": 2.41, "N": -2.3, "O": -2.01, "Si": 2.95}}, "run_times": ["r²SCAN+rVV10 relaxation, perturbation theory with a field and Allen–Feldman sums in our DFT code (97 atoms): 331 s on 16 vCPUs (AMD EPYC)."]}